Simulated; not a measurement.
{"formula": "TaW3Mo4", "space_group": "Pmmm", "property": "electric field gradients and quadrupole couplings", "method": {"name": "r²SCAN", "program": "dft", "known_error": "In our tests on 74 crystals, 83 quadrupole couplings of various elements lay typically 10% from the measured ones, and within 25% four times in five, though small ones can be far off."}, "notes": ["The gradients are for atoms at rest. Vzz is the tensor's principal value of largest size. A coupling is the size of eQVzz/h, for the isotope's tabulated quadrupole moment Q (Stone, IAEA, INDC(NDS)-0833, 2021). A site's number counts its element's sites in the structure's order.", "Spin–orbit coupling is left out, which can move the gradients at and beside Ta and W. In our tests it moved some heavy elements' by next to nothing, and Bi's in Bi₂Se₃ by over half.", "We haven't compared a gradient at W1 and W2 with measurement, so the known error doesn't cover it."], "caution": "Some of these results are doubtful; see the notes after them.", "structure": {"cell": {"a": 3.176, "b": 4.485, "c": 8.976}, "sites": [["Ta", "1a", 0, 0, 0], ["W", "1c", 0, 0, 0.5], ["W", "2r", 0, 0.5, 0.2511], ["Mo", "1f", 0.5, 0.5, 0], ["Mo", "1h", 0.5, 0.5, 0.5], ["Mo", "2s", 0.5, 0, 0.2547]], "relaxed_in": "r²SCAN", "starting_structure": "a calculated one from the Alexandria database"}, "values": {"sites": {"Ta": {"Vzz_1e21_V_per_m2": -2.42, "asymmetry": 0.67, "isotope": "181Ta", "quadrupole_coupling_size_MHz": 185, "highest_NQR_line_MHz": 37.8}, "W1": {"Vzz_1e21_V_per_m2": -1.35, "asymmetry": 0.09}, "W2": {"Vzz_1e21_V_per_m2": 2.19, "asymmetry": 0.09}, "Mo1": {"Vzz_1e21_V_per_m2": 1.99, "asymmetry": 0.1, "Vzz_axis": "along b", "isotope": "95Mo", "quadrupole_coupling_size_MHz": 1.06, "highest_NQR_line_MHz": 0.316}, "Mo2": {"Vzz_1e21_V_per_m2": -1.04, "asymmetry": 0.85, "Vzz_axis": "along c", "isotope": "95Mo", "quadrupole_coupling_size_MHz": 0.551, "highest_NQR_line_MHz": 0.149}, "Mo3": {"Vzz_1e21_V_per_m2": -0.92, "asymmetry": 0.68, "Vzz_axis": "along b", "isotope": "95Mo", "quadrupole_coupling_size_MHz": 0.491, "highest_NQR_line_MHz": 0.137}}}, "ground_state": {"method": "r²SCAN", "program": "dft", "energy_above_hull_meV_per_atom": 1, "magnetic_order": "none"}, "notes_on_the_results": {"notes": ["At Mo1, a coarser mesh of k-points changes the gradient by 8%.", "At Mo2, a coarser mesh of k-points changes the gradient by 11%.", "At Mo3, a coarser mesh of k-points changes the gradient by 16%.", "By Löwdin's projections, Mo1's d orbitals hold 5.36 electrons, and dxy + dx²−y² − (dxz + dyz)/2 − dz² is −0.09, with z along the axis of Vzz; Mo2's d orbitals hold 5.31 electrons, and dxy + dx²−y² − (dxz + dyz)/2 − dz² is −0.01, with z along the axis of Vzz; Mo3's d orbitals hold 5.34 electrons, and dxy + dx²−y² − (dxz + dyz)/2 − dz² is +0.04, with z along the axis of Vzz. These counts move charge from anions to cations, so they compare only between sites with like neighbours, and to about 0.03 electron. A positive imbalance makes Vzz more positive, but uneven p orbitals, which aren't counted, often outweigh it.", "At Ta, W1 and W2, a coarser mesh of k-points may change the gradient by up to a quarter, or by 0.04 × 10²¹ V/m² where it is small.", "Where the asymmetry is near 1, Vzz's sign and axis say little."]}, "run_times": {"this_property": ["r²SCAN single point with electric field gradients, 2 runs (8 atoms): 12 s (1,400 k-points) and 23 s (3,136 k-points) on 16 vCPUs (AMD EPYC).", "r²SCAN single point (8 atoms, 704 k-points): 30 s on 4 vCPUs (AMD EPYC).", "Together these used 11 vCPU-minutes."]}}